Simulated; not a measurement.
{"formula": "AgSn2Bi", "space_group": "P4/mmm", "property": "Bader charges", "method": {"name": "r²SCAN+rVV10, with Bader's analysis of the density", "program": "our DFT code", "known_error": "In our tests on over 100 crystals, our DFT code's and VASP's mean charges of an element differed by 0.01 e in the median, and by about 0.3 e at most, in perchlorates, where our DFT code's match a calculation with all the electrons."}, "notes": ["A Bader charge is not an oxidation state: in a salt it's usually smaller, and in an alloy it also counts how the atoms share the space.", "Our own script averages the atoms' charges, and gives any maximum of the density on a bond between two like atoms of a non-metal or metalloid to those atoms.", "Electrons between the atoms, as in an electride, count as an atom's unless the density has a maximum there.", "The values leave out spin–orbit coupling."], "structure": {"cell": {"a": 3.242, "c": 9.622}, "sites": [["Ag", "1a", 0, 0, 0], ["Sn", "2h", 0.5, 0.5, 0.2081], ["Bi", "1b", 0, 0, 0.5]], "relaxed_in": "r²SCAN+rVV10", "starting_structure": "a calculated one from the Alexandria database"}, "values": {"mean_charges_e": {"Ag": -0.26, "Sn": 0.11, "Bi": 0.03}, "mean_basin_volumes_Å3": {"Ag": 20.1, "Sn": 25.4, "Bi": 30.1}}, "ground_state": {"method": "r²SCAN+rVV10", "program": "our DFT code", "energy_above_hull_meV_per_atom": 177, "magnetic_order": "none"}, "run_times": {"this_property": ["Our DFT code, r²SCAN+rVV10 single point with Bader charges (4 atoms, 2,000 k-points): 23 s on 4 vCPUs (Intel Xeon)."]}}